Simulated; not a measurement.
{"formula": "CrP2F", "space_group": "Cmcm", "property": "lattice thermal conductivity", "of": {"temperature_K": 300}, "method": {"name": "harmonic phonons by finite displacements in r²SCAN", "program": "Our DFT code for the forces and phonopy 4.13 for the interpolation, with our own scripts for the force constants and sums", "known_error": "In our tests of r²SCAN, 11 of 136 crystals with a measured structure had an imaginary mode, and in 7 crystals whose lowest mode was at 20i to 73i cm⁻¹, VASP's lay within 9 cm⁻¹ of it."}, "notes": ["The electrons are smeared by 0.15 eV, which weakens any anomaly that comes from the Fermi surface.", "The k-points can move a metal's low modes far: in our tests a denser mesh raised one by half in one metal, and made a large imaginary one real in another.", "Wavevectors q are in the reciprocal axes of the conventional cell. After ≡ comes the shortest equivalent one.", "The remaining notes are on the crystal's structure and ground state.", "r²SCAN can give a metal moments that are too large, or that the real one lacks, and can choose the wrong order."], "caution": "The crystal's structure or ground state is in some doubt; see the notes after the results.", "values": {"conductivity_W_per_m_K": null}, "structure": {"cell": {"a": 4.062, "b": 5.323, "c": 11.687}, "sites": [["Cr", "4c", 0, 0.1909, 0.25], ["P", "8f", 0, 0.1941, 0.0351], ["F", "4c", 0, 0.7111, 0.25]], "relaxed_in": "r²SCAN", "starting_structure": "a calculated one from the Alexandria database"}, "ground_state": {"method": "r²SCAN", "program": "our DFT code", "energy_above_hull_meV_per_atom": 366, "magnetic_order": "antiferromagnetic"}, "notes_on_the_results": {"notes": ["No conductivity was calculated, since the Boltzmann equation needs every phonon to be real.", "There are imaginary modes at 3 of the 6 wavevectors that were calculated. The lowest calculated mode is 58i cm⁻¹ at the zone-boundary point q = (1, 0, 0) ≡ (0, 1, 0). It has 88% of its kinetic energy on F and 11% on Cr, and moves the atoms mostly along b. F moves furthest. So in r²SCAN the crystal would distort at 0 K, but that functional can invent such a mode in a magnetic metal. In our test it gave a stable ferromagnet (hcp Co) a mode of about 250i cm⁻¹ in two codes, where PBEsol has a real one at 266 cm⁻¹.", "The remaining notes are on the crystal's structure and ground state.", "The crystal's relaxation began in space group I-42d with 8 atoms in the primitive cell, and didn't keep that symmetry.", "Against the structure on which the magnetic orders were first compared, the lowest one's relaxation strains the crystal by up to 21.0% and shifts atoms by up to 0.87 Å."]}, "run_times": {"this_property": ["Our DFT code, r²SCAN single point, 64 runs (spin-polarised): from 21 s (16 atoms, 384 k-points) to 6.6 min (32 atoms, 384 k-points) on 16 vCPUs, summing to 2.7 h.", "phonopy, phonon spectrum and thermal properties from given force constants (8 atoms): 2 s on 4 vCPUs (Intel Xeon).", "phonopy, phonon density of states from given force constants (8 atoms): 1 s on 4 vCPUs (Intel Xeon).", "Together these used 44 vCPU-hours."]}}